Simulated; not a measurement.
{"formula": "Rb3ThBr7", "space_group": "Cm", "property": "electric field gradients and quadrupole couplings", "method": {"name": "r²SCAN+rVV10", "program": "dft", "known_error": "In our tests on 74 crystals, 83 quadrupole couplings of various elements lay typically 10% from the measured ones, and within 25% four times in five, though small ones can be far off."}, "notes": ["The gradients are for atoms at rest. Vzz is the tensor's principal value of largest size. A coupling is the size of eQVzz/h, for the isotope's tabulated quadrupole moment Q (Stone, IAEA, INDC(NDS)-0833, 2021). A site's number counts its element's sites in the structure's order.", "Spin–orbit coupling is left out, which can move the gradients at and beside Th. In our tests it moved some heavy elements' by next to nothing, and Bi's in Bi₂Se₃ by over half.", "We haven't compared a gradient at Th with measurement, so the known error doesn't cover it.", "The remaining notes are on the crystal's structure and ground state.", "The gap of a halide in r²SCAN+rVV10 is typically 25 to 35% too narrow, by our tests.", "With spin–orbit coupling a gap in r²SCAN+rVV10 is usually too narrow, so it needn't be nearer the real one than the gap without."], "caution": "Some of these results are doubtful; see the notes after them.", "structure": {"cell": {"a": 11.556, "b": 10.426, "c": 8.864, "beta": 126.48}, "sites": [["Rb", "2a", 0, 0, 0], ["Rb", "4b", 0.012, 0.2819, 0.6051], ["Th", "2a", 0.5608, 0, 0.1581], ["Br", "2a", 0.3633, 0, 0.2543], ["Br", "2a", 0.7089, 0, 0.9887], ["Br", "2a", 0.8578, 0, 0.5256], ["Br", "4b", 0.1236, 0.2417, 0.3204], ["Br", "4b", 0.364, 0.1734, 0.8467]], "relaxed_in": "r²SCAN+rVV10", "starting_structure": "a calculated one from the Alexandria database"}, "values": {"sites": {"Rb1": {"Vzz_1e21_V_per_m2": 1.31, "asymmetry": 0.03, "isotope": "87Rb", "quadrupole_coupling_size_MHz": 4.22, "highest_NQR_line_MHz": 2.11}, "Rb2": {"Vzz_1e21_V_per_m2": -1.46, "asymmetry": 0.62, "isotope": "87Rb", "quadrupole_coupling_size_MHz": 4.71, "highest_NQR_line_MHz": 2.5}, "Th": {"Vzz_1e21_V_per_m2": -7.37, "asymmetry": 0.4, "isotope": "229Th", "quadrupole_coupling_size_MHz": 554, "highest_NQR_line_MHz": 161}, "Br1": {"Vzz_1e21_V_per_m2": -8.43, "asymmetry": 0.86, "Vzz_axis": "along b", "isotope": "79Br", "quadrupole_coupling_size_MHz": 62.9, "highest_NQR_line_MHz": 35.1}, "Br2": {"Vzz_1e21_V_per_m2": 8.91, "asymmetry": 0.2, "Vzz_axis": "towards a neighbouring Th", "isotope": "79Br", "quadrupole_coupling_size_MHz": 66.5, "highest_NQR_line_MHz": 33.5}, "Br3": {"Vzz_1e21_V_per_m2": 13.6, "asymmetry": 0.8, "Vzz_axis": "towards a neighbouring Th", "isotope": "79Br", "quadrupole_coupling_size_MHz": 102, "highest_NQR_line_MHz": 56.0}, "Br4": {"Vzz_1e21_V_per_m2": -12.1, "asymmetry": 0.95, "Vzz_axis": "at 87° to its shortest bond (to Th)", "isotope": "79Br", "quadrupole_coupling_size_MHz": 90.0, "highest_NQR_line_MHz": 51.4}, "Br5": {"Vzz_1e21_V_per_m2": 11.7, "asymmetry": 0.95, "Vzz_axis": "towards a neighbouring Th", "isotope": "79Br", "quadrupole_coupling_size_MHz": 87.5, "highest_NQR_line_MHz": 49.9}}}, "ground_state": {"method": "r²SCAN+rVV10", "program": "dft", "energy_above_hull_meV_per_atom": 52, "magnetic_order": "none"}, "notes_on_the_results": {"notes": ["By Löwdin's projections, Br3's p orbital along the axis of Vzz holds 1.77 electrons, and the two across it 1.91 each on average; Br4's p orbital along the axis of Vzz holds 1.91 electrons, and the two across it 1.81 each on average; Br5's p orbital along the axis of Vzz holds 1.74 electrons, and the two across it 1.89 each on average. These counts move charge from anions to cations, so they compare only between sites with like neighbours, and to about 0.03 electron. In our tests an imbalance of under 0.2 electron followed the gradient poorly.", "Where the asymmetry is near 1, Vzz's sign and axis say little."]}, "run_times": {"this_property": ["r²SCAN+rVV10 single point with electric field gradients (11 atoms, 100 k-points): 7 s on 16 vCPUs (AMD EPYC).", "r²SCAN+rVV10 single point (11 atoms, 100 k-points): 9 s on 16 vCPUs (AMD EPYC).", "Together these used 4.3 vCPU-minutes."]}}